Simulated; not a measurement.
{"formula": "C2H6AlCl3Se", "space_group": "Pbcm", "property": "orbital make-up of the electronic states", "method": {"name": "r²SCAN+rVV10, with Löwdin's projections of the states", "program": "our DFT code", "known_error": "In our tests on 61 crystals, our DFT code and VASP agreed within 0.05 eV on a centre and 1 point on a share nine times in ten, but another choice of orbitals often changes a share by 10 to 60% of itself, and typically moves a centre by 0.1 eV, or by 0.3 for an early metal's d and 0.7 for a metal's p."}, "notes": ["Our DFT code projects the states on free atoms' orbitals, made orthogonal by Löwdin's method, and our own script averages over energy, so counts and shares are approximate.", "A shell's centre is the mean energy of the middle 80% of its filled states, over all its element's atoms, and its marks are the means around their 10% and 90% points. Its count includes its share of the bonds, so a formally empty shell has one too.", "Energies are from the valence-band top, and states are counted down to −12 eV, or −17 for Al 3p, C 2p, Se 4p and Cl 3p. A shell may have gaps between its marks, so its centre is a mean and needn't be a level. Weight in a distant band can pull a mark far out, and the centre too.", "The shares of the highest filled and the lowest empty state are means over any states that are degenerate with them. Those within 0.3 eV can differ, since a flatter band nearby can outweigh that state.", "The rest of the states lies in shells that aren't named, such as most elements' outer s, or in no orbital, as between the atoms.", "These states are calculated without spin–orbit coupling, which would split Se 4p.", "The remaining notes are on the crystal's structure and ground state.", "In a crystal of molecules, the gap in r²SCAN+rVV10 was typically 35 to 45% narrower than by G₀W₀ in our tests."], "structure": {"cell": {"a": 6.143, "b": 12.519, "c": 10.283}, "sites": [["Al", "4d", 0.0504, 0.0583, 0.25], ["C", "8e", 0.3452, 0.6435, 0.6094], ["H", "8e", 0.2556, 0.6388, 0.5185], ["H", "8e", 0.4276, 0.7199, 0.6199], ["H", "8e", 0.458, 0.5771, 0.6187], ["Se", "4d", 0.1323, 0.8632, 0.25], ["Cl", "4d", 0.2957, 0.5719, 0.25], ["Cl", "8e", 0.1846, 0.1208, 0.0753]], "relaxed_in": "r²SCAN+rVV10", "starting_structure": "a measured one from the Crystallography Open Database"}, "values": {"filled_shells": {"Al 3p": {"electrons_per_atom": 1.5, "centre_eV": null, "lower_mark_eV": null, "upper_mark_eV": -1.7}, "C 2p": {"electrons_per_atom": 3.4, "centre_eV": -3.93, "lower_mark_eV": null, "upper_mark_eV": -2.0}, "H 1s": {"electrons_per_atom": 0.7, "centre_eV": -5.45, "lower_mark_eV": -11.5, "upper_mark_eV": -2.3}, "Se 4p": {"electrons_per_atom": 3.9, "centre_eV": null, "lower_mark_eV": null, "upper_mark_eV": -0.2}, "Cl 3p": {"electrons_per_atom": 5.5, "centre_eV": -1.64, "lower_mark_eV": -3.5, "upper_mark_eV": -0.8}}, "shares_within_0.3_eV_of_the_valence_band_top_percent": {"Se 4p": 55, "Cl 3p": 30, "H 1s": 5, "C 2p": 4, "Al 3p": 2, "the rest": 3}, "shares_within_0.3_eV_of_the_conduction_band_bottom_percent": {"Se 4p": 31, "C 2p": 22, "Al 3p": 12, "Cl 3p": 4, "H 1s": 3, "the rest": 28}, "shares_of_the_highest_filled_state_percent": {"Se 4p": 48, "Cl 3p": 40, "H 1s": 5, "C 2p": 3, "Al 3p": 2, "the rest": 3}, "shares_of_the_lowest_empty_state_percent": {"Se 4p": 28, "C 2p": 19, "Al 3p": 14, "Cl 3p": 4, "H 1s": 3, "the rest": 32}}, "ground_state": {"method": "r²SCAN+rVV10", "program": "our DFT code", "energy_above_hull_meV_per_atom": 36, "magnetic_order": "none"}, "notes_on_the_results": {"notes": ["Part of Al 3p lies far down, among the s bands, which pull its lower mark down to −14.1 eV, and can pull its centre too, which comes out at −6.84 eV, so neither is given as a value.", "Part of Se 4p lies far down, among the s bands, which pull its lower mark down to −6.9 eV, and can pull its centre too, which comes out at −2.22 eV, so neither is given as a value.", "Part of C 2p lies far down, among the s bands, which pull its lower mark down to −6.0 eV, so that isn't given as a value."]}, "run_times": {"this_property": ["Our DFT code, r²SCAN+rVV10 single point with density of states (52 atoms, 36 k-points, 270-point k-mesh for the density of states): 91 s on 16 vCPUs (Intel Xeon)."]}}